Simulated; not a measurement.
{"formula": "CuO", "space_group": "P4_2/mmc", "property": "the optical frequencies, with the atoms that move in each", "method": {"name": "lattice dynamics at Γ, starting from the crystal as relaxed in optB86b-vdW", "program": "VASP 6.6.1", "run_in": "optB86b-vdW", "as_run": ["VASP calculated the vibrations at Γ from displacements in optB86b-vdW, for the relaxed crystal."], "in_general": "The harmonic frequencies at the zone centre of the primitive cell are calculated in the ground state's own method and magnetic order, for a metal or an insulator. They leave out the longitudinal shift, anharmonicity and the rest of the zone, so they can't show that a crystal is stable. Against 15 or more crystals' measurements, r²SCAN's and HSE06's highest frequency was typically 2 or 3% off, more if soft. Our DFT code gives the force constants, or VASP the forces on displaced atoms, from which our own scripts take them. The scripts impose the crystal's symmetry and the acoustic sum rule, and find the modes."}, "notes": ["VASP calculated the vibrations at Γ from displacements in optB86b-vdW, for the relaxed crystal."], "values": {"lowest_optical_vibration_at_Γ_in_cm⁻¹": 171, "highest_vibration_at_Γ_without_the_longitudinal_shift_in_cm⁻¹": 527}, "structure": {"cell": {"a": 2.916, "c": 5.148}, "sites": [["Cu", "2c", 0, 0.5, 0], ["O", "2e", 0, 0, 0.25]], "relaxed_in": "optB86b-vdW", "starting_structure": "a measured one from the Crystallography Open Database"}, "notes_on_the_results": {"notes": ["Optical vibrations at Γ in cm⁻¹, each with the element that has the largest share of its kinetic energy: 171 (×2, 94% Cu), 290 (100% Cu), 301 (×2, 100% O), 467 (×2, 74% O), 504 (80% O), 527 (100% O).", "Each element's frequency in cm⁻¹, if one of its atoms moved in every primitive cell, all in step, with the other atoms held, as a root mean square over sites and directions: Cu 225 and O 406. That leaves out the forces between an atom and its own copies, the nearest 2.9 Å away, so an atom that moved alone could be far faster. The root mean square of all the frequencies at Γ, with the three acoustic ones as zero, is 328 cm⁻¹."]}, "run_times": {"this_calculation": ["VASP, optB86b-vdW forces in one displaced cell for Γ phonons, 8 runs (4 atoms, 4,356 k-points): 2.7 to 10 min each on 16 vCPUs (AMD EPYC), summing to 51 min."]}}